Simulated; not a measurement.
{"formula": "CsKHg2Sb2", "space_group": "P-3m1", "property": "electric field gradients and quadrupole couplings", "method": {"name": "r²SCAN+rVV10", "program": "our DFT code", "known_error": "These runs use's own PAW data, which differ from the ground state's."}, "notes": ["The gradients are for atoms at rest. Vzz is the tensor's principal value of largest size. A coupling is the size of eQVzz/h, for the isotope's tabulated quadrupole moment Q (Stone, IAEA, INDC(NDS)-0833, 2021).", "Spin–orbit coupling is left out, which can move the gradients at and beside Hg and Sb. In our tests it moved some heavy elements' by next to nothing, and Bi's in Bi₂Se₃ by over half.", "We haven't compared a gradient at Hg with measurement, so the known error doesn't cover it.", "The remaining notes are on the crystal's structure and ground state.", "The ground state's two gaps alone don't show whether spin–orbit coupling has inverted the bands."], "caution": "Some of these results are doubtful; see the notes after them.", "values": {"sites": {"Cs": {"Vzz_1e21_V_per_m2": -4.49, "asymmetry": 0.0, "isotope": "133Cs", "quadrupole_coupling_size_MHz": 0.372, "highest_NQR_line_MHz": 0.08}, "K": {"Vzz_1e21_V_per_m2": -0.04, "asymmetry": 0.0, "isotope": "39K", "quadrupole_coupling_size_MHz": 0.061, "highest_NQR_line_MHz": 0.031}, "Hg": {"Vzz_1e21_V_per_m2": 46.1, "asymmetry": 0.0, "Vzz_axis": "along c", "isotope": "201Hg", "quadrupole_coupling_size_MHz": 431, "highest_NQR_line_MHz": 216}, "Sb": {"Vzz_1e21_V_per_m2": -33.3, "asymmetry": 0.0, "isotope": "121Sb", "quadrupole_coupling_size_MHz": 437, "highest_NQR_line_MHz": 131}}}, "structure": {"cell": {"a": 4.838, "c": 10.718}, "sites": [["Cs", "1a", 0, 0, 0], ["K", "1b", 0, 0, 0.5], ["Hg", "2d", "1/3", "2/3", 0.2797], ["Sb", "2d", "1/3", "2/3", 0.734]], "relaxed_in": "r²SCAN+rVV10", "starting_structure": "a calculated one from the Open Quantum Materials Database"}, "ground_state": {"method": "r²SCAN+rVV10", "program": "our DFT code", "energy_above_hull_meV_per_atom": 0, "magnetic_order": "none"}, "repeats": [{"of": "a calculation of field gradients", "report": ["Electric field gradients at Hg, by VASP in r²SCAN+rVV10, for the crystal at rest. Vzz is the tensor's principal value of largest size, in 10²¹ V/m², and η its asymmetry. C_Q is the size of eQVzz/h, for ²⁰¹Hg, which has spin 3/2 and Q = +387 mb. Every atom is held where it was in our DFT code's calculation of the field gradients.", "Hg: Vzz = +47.8 along c and η = 0, so ²⁰¹Hg has C_Q = 448 MHz and its NQR line at 224 MHz.", "Vzz at other sites: Cs −4.40, K −0.01, Sb −32.1.", "Spin–orbit coupling is left out, which can move the gradients at and beside Hg and Sb.", "The number of sites follows from the structure, which the repeat holds, so it isn't checked.", "In our repeats of about 150 crystals, VASP's gradients of over 10²¹ V/m² at Os to Hg differed in size from those of our DFT code by a median 19%, and were the larger four times in five.", "This repeat ran on only one k-mesh, which is coarse for a crystal with no gap, so its gradients may be poorly converged."]}], "notes_on_the_results": {"notes": ["At Cs, K and Sb, a coarser mesh of k-points may change the gradient by up to a quarter, or by 0.04 × 10²¹ V/m² where it is small.", "The remaining notes are on the crystal's structure and ground state.", "The ground state's bands, in r²SCAN+rVV10, touch or overlap only slightly, and that functional can close a real gap."]}, "run_times": {"this_property": ["Our DFT code, r²SCAN+rVV10 single point with electric field gradients (6 atoms, 1,944 k-points): 34 s on 4 vCPUs (Intel Xeon).", "Our DFT code, r²SCAN+rVV10 single point with electric field gradients on a coarser k-mesh as a check (6 atoms, 882 k-points): 36 s on 4 vCPUs (Intel Xeon).", "Together these used 4.7 vCPU-minutes."]}}